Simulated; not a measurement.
{"formula": "NbMnNiPt", "space_group": "Pmmm", "property": "orbital make-up of the electronic states", "method": {"name": "r²SCAN, with Löwdin's projections of the states", "program": "our DFT code", "known_error": "In our tests on 61 crystals, our DFT code and VASP agreed within 0.05 eV on a centre and 1 point on a share nine times in ten, but another choice of orbitals often changes a share by 10 to 60% of itself, and typically moves a centre by 0.1 eV, or by 0.3 for an early metal's d and 0.7 for a metal's p."}, "notes": ["Our DFT code projects the states on free atoms' orbitals, made orthogonal by Löwdin's method, and our own script averages over energy, so counts and shares are approximate.", "A shell's centre is the mean energy of the middle 80% of its filled states, over all its element's atoms, and its marks are the means around their 10% and 90% points. Its count includes its share of the bonds, so a formally empty shell has one too.", "Energies are from the Fermi level, and states are counted down to −12 eV, or −17 for Nb 4d. A shell may have gaps between its marks, so its centre is a mean and needn't be a level. Weight in a distant band can pull a mark far out, and the centre too.", "Densities of states are of both spins, and are converged to about 5%, except beside narrow peaks and in dips. Those at the Fermi level are averaged over about 0.1 eV, so beside a steep edge they take in its tail.", "The rest of the states lies in shells that aren't named, such as most elements' outer s, or in no orbital, as between the atoms. Most metals' empty p shells aren't projected on, so their neighbours' counts and shares take in part of that weight.", "These states are calculated without spin–orbit coupling, which would split Pt 5d.", "The remaining notes are on the crystal's structure and ground state.", "r²SCAN can give a metal moments that are too large, or that the real one lacks, and can choose the wrong order."], "structure": {"cell": {"a": 3.71, "b": 3.846, "c": 3.913}, "sites": [["Nb", "1a", 0, 0, 0], ["Mn", "1f", 0.5, 0.5, 0], ["Ni", "1d", 0.5, 0, 0.5], ["Pt", "1g", 0, 0.5, 0.5]], "relaxed_in": "r²SCAN", "starting_structure": "a calculated one from the Alexandria database"}, "values": {"filled_shells": {"Nb 4d": {"electrons_per_atom": 4.3, "centre_eV": -3.16, "lower_mark_eV": -5.9, "upper_mark_eV": -0.7}, "Mn 3d": {"electrons_per_atom": 5.7, "centre_eV": -2.66, "lower_mark_eV": -4.9, "upper_mark_eV": -0.9}, "Ni 3d": {"electrons_per_atom": 8.8, "centre_eV": -2.18, "lower_mark_eV": -4.0, "upper_mark_eV": -1.1}, "Pt 5d": {"electrons_per_atom": 8.9, "centre_eV": -4.45, "lower_mark_eV": -5.8, "upper_mark_eV": -1.9}}, "states_at_the_fermi_level_per_eV_per_atom": 0.3, "mean_states_per_eV_per_atom_in_ranges_from_the_fermi_level": {"−1.5 to 0 eV": 0.84, "−0.3 to 0 eV": 0.32, "0 to 0.3 eV": 0.33, "0 to 1.5 eV": 0.93}, "shares_at_the_fermi_level_percent": {"Nb 4d": 30, "Ni 3d": 25, "Mn 3d": 22, "Pt 5d": 12, "the rest": 10}, "states_at_the_fermi_level_per_eV_per_atom_of_its_element": {"Nb 4d": 0.37, "Mn 3d": 0.27, "Ni 3d": 0.31, "Pt 5d": 0.15}}, "ground_state": {"method": "r²SCAN", "program": "our DFT code", "energy_above_hull_meV_per_atom": 95, "magnetic_order": "ferrimagnetic"}, "notes_on_the_results": {"notes": ["Within 1.5 eV of the Fermi level the density of states, per eV and atom and averaged over about 0.1 eV, is highest (1.59) at the lower end of that range. Within 1.5 eV of the Fermi level it is lowest (0.30) at −0.05 eV."]}, "run_times": {"this_property": ["Our DFT code, r²SCAN single point with density of states (4 atoms, 810 k-points, 5,202-point k-mesh for the density of states, spin-polarised): 33 s on 16 vCPUs (AMD EPYC)."]}}